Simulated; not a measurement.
{"formula": "Mg5Ir6Sn", "space_group": "Cmmm", "property": "optical response and colour of a metal", "method": {"name": "r²SCAN", "program": "dft", "known_error": "In our tests on 21 metals, its reflectance near 633 nm missed the measured one by 4 percentage points in the median, but by 19 to 28 in copper, TiN and AuAl₂, and in an earlier test by 38 in VN."}, "notes": ["The spectrum is that of independent particles, without local fields or spin–orbit coupling. The free electrons' damping isn't calculated, but taken as 0.1 eV. The transitions between bands are smeared by 0.1 eV, and their lifetimes, which would smooth peaks and dips, are left out.", "A reflectance is a flat surface's at normal incidence, and the colour is that of its mirror reflection in daylight. They and ε are means over polarisations. The film is free-standing and has that mean ε, and the sunlight is AM1.5G. The sphere is far smaller than the wavelength, and a value for a range is a mean over photon energy. The dip is the lowest clear local minimum from 390 to 750 nm, and its place is only rough.", "The lowest plasmon is taken as the first energy at which ε₁ rises through zero with an ε₂ under 2, or under 5 if that zero is sharp. The strongest peak of energy loss can lie far higher. Over 8 eV ε₁ often grazes zero, so the plasmon can be many eV wide, and another zero could have counted. Its energy hasn't been tested against measurement."], "structure": {"cell": {"a": 4.404, "b": 13.198, "c": 6.21}, "sites": [["Mg", "2a", 0, 0, 0], ["Mg", "4i", 0, 0.3341, 0], ["Mg", "4j", 0, 0.3303, 0.5], ["Ir", "4l", 0, 0.5, 0.2488], ["Ir", "8n", 0, 0.1668, 0.2478], ["Sn", "2d", 0, 0, 0.5]], "relaxed_in": "r²SCAN", "starting_structure": "a calculated one from the Alexandria database"}, "values": {"unscreened_plasma_energy_of_free_electrons_eV": 6.98, "least_unscreened_plasma_energy_over_polarisations_eV": 6.9, "polarisation_of_plasmon_and_onset": "none, as they are those of the mean ε", "lowest_plasmon_eV": 18.9, "interband_onset_eV": null, "reflectance_percent": {"450 nm": 48, "550 nm": 51, "633 nm": 47, "650 nm": 46}, "permittivity_at_633_nm": {"ε1": -0.2, "ε2": 13}, "dip_in_reflectance": {"wavelength_nm": 670, "reflectance_percent": 45}, "interband_ε2": {"0.5 eV": 38, "0.75 eV": 10, "1 eV": 4.8, "1.25 eV": 4.2, "1.5 eV": 5.8, "2 eV": 13, "3 eV": 9.9, "5 eV": 6.3}, "plasmonic_quality_−ε1/ε2_at_633_nm": 0.02, "colour_CIELAB": {"L*": 76, "a*": -3, "b*": 2, "C*": 4}, "sunlight_absorbed_by_an_opaque_piece_percent": 34, "daylight_through_a_10_nm_film_percent": 31, "width_of_hyperbolic_range_eV": 0.0, "absorption_of_a_small_sphere_in_water_um2_per_um3": {"400 to 700 nm": 22, "700 to 1350 nm": 7.9}, "mean_interband_ε2_from_800_to_2500_nm": 9.0}, "ground_state": {"method": "r²SCAN", "program": "dft", "energy_above_hull_meV_per_atom": 39, "magnetic_order": "none"}, "notes_on_the_results": {"notes": ["The free electrons' plasma energy is 6.98 eV (7.0 along a, 7.0 along b and 6.9 along c). The mean ε₁ first rises through zero at 4.33 eV, but with an ε₂ of 6.6 that is too damped to count as a plasmon. The lowest zero that is sharp, or has little loss, is the plasmon at 18.90 eV.", "Up to 8 eV, the mean ε₂ of the transitions between bands has a local peak of 14 at 2.2 eV. It is already over 1 at 0.3 eV, the lowest energy that is looked at, so no onset is given. A clear window, in which it stays under 1 just above the plasmon, is looked for only where the plasmon lies under 5 eV.", "At 633 nm, by axis, ε is −0.89 + 14i along a, −0.96 + 14i along b and 1.2 + 12i along c. Depending on the polarisation, it reflects 49% along a, 49% along b and 43% along c, a contrast of 6 points.", "Between 0.5 and 5 eV, a small sphere of it in water absorbs with its most prominent peak at 1.68 eV, where its cross-section for each volume is 21 μm² per μm³ and ε is −5.2 + 8.0i for the polarisation that absorbs most. By 5 eV that cross-section has risen further, to 54. The sphere's plasmon needs ε₁ near −3.5 and a small ε₂.", "From 7.05 eV to 7.42 eV, ε₁ is negative for one polarisation and positive for another, and that is the widest of several such stretches. But to count as hyperbolic it has to be larger in size than ε₂ in both, and no such range is 0.05 eV wide. Within that stretch it comes nearest at 7.25 eV, where ε is 0.22 + 4.3i along a, 0.27 + 4.5i along b and −0.26 + 4.5i along c.", "The remaining notes are on the crystal's structure and ground state.", "Spin–orbit coupling takes the ground state's density of states at the Fermi level from 0.36 to 0.46 per eV per atom."]}, "run_times": {"this_property": ["r²SCAN single point with independent-particle optics (12 atoms, 320 k-points, 80-point k-mesh for the optics, 171 bands, k·p interpolation between the k-points): 2.8 min on 4 vCPUs (AMD EPYC)."]}}